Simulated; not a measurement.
{"formula": "Ca2YIn2", "space_group": "Pnma", "property": "electric field gradients and quadrupole couplings", "method": {"name": "r²SCAN", "program": "dft", "known_error": "In our tests on 74 crystals, 83 quadrupole couplings of various elements lay typically 10% from the measured ones, and within 25% four times in five, though small ones can be far off."}, "notes": ["The gradients are for atoms at rest. Vzz is the tensor's principal value of largest size. A coupling is the size of eQVzz/h, for the isotope's tabulated quadrupole moment Q (Stone, IAEA, INDC(NDS)-0833, 2021). A site's number counts its element's sites in the structure's order.", "Spin–orbit coupling is left out, which can move the gradients at and beside In. In our tests it moved some heavy elements' by next to nothing, and Bi's in Bi₂Se₃ by over half."], "caution": "Some of these results are doubtful; see the notes after them.", "structure": {"cell": {"a": 6.773, "b": 5.306, "c": 16.205}, "sites": [["Ca", "4c", 0.0318, 0.25, 0.1452], ["Ca", "4c", 0.1822, 0.25, 0.7301], ["Y", "4c", 0.3493, 0.25, 0.9534], ["In", "4c", 0.0525, 0.25, 0.3477], ["In", "4c", 0.3639, 0.25, 0.5432]], "relaxed_in": "r²SCAN", "starting_structure": "a calculated one from the Alexandria database"}, "values": {"sites": {"Ca1": {"Vzz_1e21_V_per_m2": -0.72, "asymmetry": 0.72, "isotope": "43Ca", "quadrupole_coupling_size_MHz": 0.706, "highest_NQR_line_MHz": 0.143}, "Ca2": {"Vzz_1e21_V_per_m2": 1.17, "asymmetry": 0.99, "isotope": "43Ca", "quadrupole_coupling_size_MHz": 1.16, "highest_NQR_line_MHz": 0.222}, "Y": {"Vzz_1e21_V_per_m2": 1.51, "asymmetry": 0.6}, "In1": {"Vzz_1e21_V_per_m2": -10.4, "asymmetry": 0.34, "Vzz_axis": "along b", "isotope": "115In", "quadrupole_coupling_size_MHz": 193, "highest_NQR_line_MHz": 31.9}, "In2": {"Vzz_1e21_V_per_m2": -3.31, "asymmetry": 0.25, "Vzz_axis": "at 62° to its shortest bond (to Ca)", "isotope": "115In", "quadrupole_coupling_size_MHz": 61.7, "highest_NQR_line_MHz": 10.2}}}, "ground_state": {"method": "r²SCAN", "program": "dft", "energy_above_hull_meV_per_atom": 42, "magnetic_order": "none"}, "notes_on_the_results": {"notes": ["By Löwdin's projections, In1's p orbital along the axis of Vzz holds 1.03 electrons, and the two across it 0.86 each on average; In2's p orbital along the axis of Vzz holds 0.89 electrons, and the two across it 0.80 each on average. These counts move charge from anions to cations, so they compare only between sites with like neighbours, and to about 0.03 electron. In our tests an imbalance of under 0.2 electron followed the gradient poorly.", "At Ca1, Ca2 and Y, a coarser mesh of k-points may change the gradient by up to a quarter, or by 0.04 × 10²¹ V/m² where it is small.", "Where the asymmetry is near 1, Vzz's sign and axis say little."]}, "run_times": {"this_property": ["r²SCAN single point with electric field gradients, 2 runs (20 atoms): 18 s (180 k-points) and 39 s (324 k-points) on 16 vCPUs.", "r²SCAN single point (20 atoms, 180 k-points): 31 s on 16 vCPUs (AMD EPYC).", "Together these used 23 vCPU-minutes."]}}